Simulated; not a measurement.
{"formula": "BeSnSb2", "space_group": "I-42d", "property": "band gap under pressure", "method": {"name": "r²SCAN+rVV10, from cells of slightly less and more volume with the shape and atoms relaxed, at 0 K", "program": "dft", "known_error": "In our tests of r²SCAN on nine mostly stiff crystals without moments, the gap's dE/d ln V was on average 1.0 eV from the measured one and its dE/dP 7 meV per GPa, though a soft crystal's error per GPa can be many times that."}, "notes": ["The remaining notes are on the crystal's structure and ground state.", "With spin–orbit coupling a gap in r²SCAN+rVV10 is usually too narrow, so it needn't be nearer the real one than the gap without."], "caution": "Some of these results are doubtful; see the notes after them.", "structure": {"cell": {"a": 6.052, "c": 12.144}, "sites": [["Be", "4a", 0, 0, 0], ["Sn", "4b", 0, 0, 0.5], ["Sb", "8d", 0.1979, 0.25, 0.125]], "relaxed_in": "r²SCAN+rVV10", "starting_structure": "a calculated one, made by putting other elements into a structure from the Materials Project or the Crystallography Open Database and relaxing it with the learned potential PET-OMat"}, "values": {"gap_slope_with_pressure_meV_per_GPa": -35.4, "gap_slope_with_log_volume_eV": 1.91, "least_direct_gap_slope_with_log_volume_eV": 1.96, "hydrostatic_bulk_modulus_GPa": 53.9}, "ground_state": {"method": "r²SCAN+rVV10", "program": "dft", "energy_above_hull_meV_per_atom": 0, "band_gap_eV": 0.23, "band_gap_with_spin_orbit_eV": 0.0, "magnetic_order": "none"}, "notes_on_the_results": {"notes": ["With 1% less and more volume (steps of 0.01 in ln V), and the shape and atoms relaxed, the pressure changes by +0.55 and −0.53 GPa, which is a bulk modulus of 53.9 GPa. Each 1% of volume changes a by 0.33% and c by 0.34%.", "The r²SCAN+rVV10 gap changes by −19 meV when squeezed and by +19 meV when stretched, so dE/d ln V is 1.91 eV and dE/dP is −35.4 meV per GPa.", "The least direct gap changes by −20 meV when squeezed and by +19 meV when stretched, so its dE/d ln V is 1.96 eV and its dE/dP is −36.3 meV per GPa.", "Spin–orbit coupling closes the gap in r²SCAN+rVV10, so these values, which leave it out, may be far off.", "The remaining notes are on the crystal's structure and ground state.", "In r²SCAN+rVV10, a gap as narrow as this crystal's is often half the real one, or less."]}, "run_times": {"this_property": ["r²SCAN+rVV10 relaxation in a fixed cell, 5 runs (8 atoms, 200 k-points): from 8 s (1 step) to 21 s (3 steps) on 16 vCPUs, summing to 73 s.", "r²SCAN+rVV10 single point with band energies, 2 runs (8 atoms, 5×5×5 k-mesh, bands at 72 k-points): 21 s each on 4 vCPUs (AMD EPYC).", "r²SCAN+rVV10 single point with band energies (8 atoms, 5×5×5 k-mesh, bands at 72 k-points): 11 s on 16 vCPUs (AMD EPYC).", "Together these used 25 vCPU-minutes."]}}